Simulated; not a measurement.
{"formula": "NiHfCl6", "space_group": "P-31c", "property": "phonon spectrum", "method": {"name": "harmonic phonons by finite displacements in r²SCAN+U+rVV10", "program": "The DFT code for the forces and phonopy 4.13 for the interpolation, with our own scripts for the force constants and sums", "known_error": "In our tests of r²SCAN on magnetic insulators, mostly with a U, the highest optical frequency at Γ, without any longitudinal shift, was typically 1% from the measured one and at worst 35% (17 crystals), and the entropy, which lacks the spins' part, up to 22% too low (4)."}, "notes": ["The force constants are from frozen waves at 4 distinct wavevectors, on a superlattice that is at least 12 Å across.", "The LO–TO splitting is from Born charges and ε∞ found by perturbation theory with PBEsol+U, on the crystal as relaxed in PBEsol+U, with a U of 6.2 eV on Ni, so the longitudinal modes and the highest frequency are less sure than the rest.", "The sums over the modes are given whether or not the crystal survives to each temperature, and leave out anharmonicity, thermal expansion and the spins' part.", "An instability between the calculated wavevectors could be missed, as could a weak one to a uniform strain.", "The Debye temperature is that of a Debye spectrum with the same mean frequency, and can lie far from the usual one, which rests on the sound waves.", "The dispersion's lines are in the reciprocal axes of the conventional cell, and run from Γ up to the wave that doubles the primitive cell. A point with * is interpolated, which is least sure for the lowest branches, and can make a real mode imaginary. At ζ = 0 the longitudinal modes have their shift for that direction.", "The values leave out spin–orbit coupling.", "The remaining notes are on the crystal's structure and ground state.", "In our tests on five chlorides and bromides, the gap in r²SCAN with a U was up to 1.5 eV too narrow.", "r²SCAN+U+rVV10 can choose the wrong magnetic order, or give one to a crystal that really has none."], "caution": "Some of these results are doubtful; see the notes after them.", "values": {"has_imaginary_modes": false, "highest_frequency_cm-1": 337, "optical_frequencies_at_gamma_cm-1": [23, 23, 48, 89, 92, 96, 96, 99, 99, 115, 115, 115, 115, 118, 118, 140, 143, 147, 147, 150, 150, 175, 175, 177, 177, 219, 219, 219, 219, 232, 234, 245, 248, 276, 276, 280, 280, 299, 299, 301, 301, 301, 330, 334, 337], "frequencies_at_zone_boundary_cm-1": {"A": [16, 16, 16, 16, 34, 34, 92, 92, 98, 98, 98, 98, 115, 115, 117, 117, 117, 117, 142, 142, 149, 149, 149, 149, 176, 176, 176, 176, 219, 219, 219, 219, 234, 234, 247, 247, 278, 278, 278, 278, 300, 300, 300, 300, 328, 328, 336, 336], "M": [42, 43, 47, 50, 67, 74, 84, 85, 90, 96, 103, 103, 110, 110, 112, 114, 128, 129, 130, 130, 144, 146, 152, 155, 179, 179, 180, 182, 219, 220, 228, 229, 241, 243, 247, 248, 280, 281, 285, 287, 291, 299, 303, 307, 313, 325, 333, 334], "L": [42, 42, 48, 48, 70, 70, 84, 84, 93, 93, 103, 103, 110, 110, 113, 113, 129, 129, 130, 130, 145, 145, 154, 154, 180, 180, 181, 181, 219, 219, 228, 228, 242, 242, 248, 248, 281, 281, 287, 287, 292, 292, 305, 305, 320, 320, 333, 333]}, "dispersion_cm-1": {"(ζ, 0, 0)": {"ζ = 0": [0, 0, 0, 23, 23, 48, 89, 92, 96, 96, 99, 99, 115, 115, 115, 115, 118, 129, 140, 143, 147, 150, 150, 151, 175, 175, 177, 177, 219, 219, 219, 232, 234, 245, 248, 254, 276, 276, 280, 283, 299, 299, 301, 301, 330, 330, 334, 337], "ζ = 1/4*": [21, 27, 37, 49, 55, 60, 80, 82, 95, 99, 100, 101, 110, 112, 121, 123, 125, 126, 132, 134, 147, 149, 149, 153, 178, 178, 179, 179, 218, 219, 231, 232, 233, 245, 248, 250, 278, 278, 283, 284, 295, 300, 304, 305, 317, 328, 333, 336], "ζ = 1/2": [42, 43, 47, 50, 67, 74, 84, 85, 90, 96, 103, 103, 110, 110, 112, 114, 128, 129, 130, 130, 144, 146, 152, 155, 179, 179, 180, 182, 219, 220, 228, 229, 241, 243, 247, 248, 280, 281, 285, 287, 291, 299, 303, 307, 313, 325, 333, 334]}, "(ζ, ζ, 0)": {"ζ = 0": [0, 0, 0, 23, 23, 48, 89, 92, 96, 96, 99, 99, 115, 115, 115, 115, 118, 129, 140, 143, 147, 150, 150, 151, 175, 175, 177, 177, 219, 219, 219, 232, 234, 245, 248, 254, 276, 276, 280, 283, 299, 299, 301, 301, 330, 330, 334, 337], "ζ = 1/3*": [51, 51, 67, 70, 70, 70, 76, 79, 85, 85, 93, 93, 110, 112, 112, 114, 126, 126, 133, 137, 147, 147, 155, 155, 173, 173, 189, 189, 218, 218, 225, 226, 244, 244, 246, 247, 279, 279, 287, 289, 289, 296, 307, 312, 312, 322, 333, 333], "ζ = 1/2": [42, 43, 47, 50, 67, 74, 84, 85, 90, 96, 103, 103, 110, 110, 112, 114, 128, 129, 130, 130, 144, 146, 152, 155, 179, 179, 180, 182, 219, 220, 228, 229, 241, 243, 247, 248, 280, 281, 285, 287, 291, 299, 303, 307, 313, 325, 333, 334]}, "(0, 0, ζ)": {"ζ = 0": [0, 0, 0, 23, 23, 48, 91, 92, 96, 96, 99, 99, 115, 115, 115, 115, 118, 118, 140, 143, 147, 147, 150, 150, 175, 175, 177, 177, 219, 219, 219, 219, 233, 234, 245, 248, 276, 276, 280, 280, 299, 299, 301, 301, 322, 330, 334, 337], "ζ = 1/4*": [8, 8, 18, 21, 21, 44, 91, 92, 97, 97, 99, 99, 115, 115, 116, 116, 118, 118, 141, 143, 148, 148, 150, 150, 175, 175, 177, 177, 219, 219, 219, 219, 233, 234, 245, 248, 277, 277, 279, 279, 299, 299, 301, 301, 324, 330, 334, 337], "ζ = 1/2": [16, 16, 16, 16, 34, 34, 92, 92, 98, 98, 98, 98, 115, 115, 117, 117, 117, 117, 142, 142, 149, 149, 149, 149, 176, 176, 176, 176, 219, 219, 219, 219, 234, 234, 247, 247, 278, 278, 278, 278, 300, 300, 300, 300, 328, 328, 336, 336]}}, "density_of_states": {"bin_width_cm-1": 20, "percent_of_modes": [0, 3, 6, 6, 8, 10, 9, 8, 5, 3, 4, 5, 7, 3, 8, 7, 6]}, "mean_frequency_cm-1": 180, "mean_frequency_by_element_cm-1": {"Ni": 162, "Hf": 118, "Cl": 193}, "debye_temperature_of_the_mean_frequency_K": 345, "widest_gap_cm-1": 29, "branch_groups": [{"branches": 24, "range_cm-1": [0, 156], "kinetic_energy_percent": {"Cl": 66, "Hf": 20, "Ni": 15}}, {"branches": 4, "range_cm-1": [173, 189], "kinetic_energy_percent": {"Cl": 93}}, {"branches": 8, "range_cm-1": [218, 254], "kinetic_energy_percent": {"Cl": 75, "Ni": 24}}, {"branches": 12, "range_cm-1": [276, 337], "kinetic_energy_percent": {"Cl": 87}}], "zero_point_energy_meV_per_atom": 33.5, "vibrational_free_energy_meV_per_atom": {"50 K": 33, "100 K": 29, "200 K": 9, "298 K": -20, "600 K": -154, "1000 K": -391}, "vibrational_entropy_J_per_K_mol_atoms": {"50 K": 4.3, "100 K": 11.8, "200 K": 24.6, "298 K": 33.5, "600 K": 50.2, "1000 K": 62.8}, "isochoric_heat_capacity_J_per_K_mol_atoms": {"50 K": 7.2, "100 K": 14.9, "200 K": 21.2, "298 K": 23.1, "600 K": 24.5, "1000 K": 24.8}, "isochoric_specific_heat_at_298_K_J_per_g_K": 0.411, "mean_on_site_force_constant_N_per_m": {"Ni": 109, "Hf": 242, "Cl": 94}, "rms_displacement_along_one_axis_at_298_K_Å": {"Ni": 0.127, "Hf": 0.121, "Cl": 0.138}, "rms_displacement_along_one_axis_at_0_K_Å": {"Ni": 0.049, "Hf": 0.037, "Cl": 0.058}, "rms_displacement_by_axis_at_298_K_Å": {"Ni": {"c": 0.138, "perpendicular to c": 0.12}, "Hf": {"c": 0.136, "perpendicular to c": 0.113}, "Cl": {"c": 0.143, "perpendicular to c": 0.135}}}, "structure": {"cell": {"a": 6.155, "c": 11.708}, "sites": [["Ni", "2a", 0, 0, 0.25], ["Hf", "2c", "1/3", "2/3", 0.25], ["Cl", "12i", 0.0165, 0.3287, 0.131]], "relaxed_in": "r²SCAN+U+rVV10 (U = 2.4 eV on Ni)", "starting_structure": "a calculated one, made by putting other elements into a structure from the Materials Project or the Crystallography Open Database and relaxing it with the learned potential PET-OMat"}, "ground_state": {"method": "r²SCAN+U+rVV10", "program": "dft", "energy_above_hull_meV_per_atom": 0, "magnetic_order": "antiferromagnetic"}, "notes_on_the_results": {"notes": ["The optical frequencies at Γ are without the shift of the longitudinal modes, which takes none above the highest.", "The zone's boundary is listed only where a wave doubles the cell. The softest mode there has 46% of its kinetic energy on Cl, 41% on Hf and 13% on Ni, and moves the atoms mostly perpendicular to c.", "The displacements are rough, since they rest on long waves that slide layers, chains or molecules past one another.", "The forces are those of its calculated antiferromagnetic order at 0 K."]}, "run_times": {"this_property": ["r²SCAN+U+rVV10 single point (16 atoms, 32 k-points, spin-polarised): 50 s on 4 vCPUs (Intel Xeon).", "r²SCAN+U+rVV10 single point, 39 runs (spin-polarised): from 10 s (16 atoms, 32 k-points) to 84 s (32 atoms, 16 k-points) on 16 vCPUs, summing to 26 min.", "PBEsol+U single point (16 atoms, 32 k-points, spin-polarised): 10 s on 4 vCPUs (Intel Xeon).", "PBEsol+U relaxation (16 atoms, 32 k-points, spin-polarised, 8 steps): 83 s on 4 vCPUs (Intel Xeon).", "PBEsol+U relaxation, 2 runs (16 atoms, spin-polarised, 2 steps): 7 s (108 k-points) and 9 s (32 k-points) on 16 vCPUs.", "PBEsol+U single point with band energies, 3 runs (16 atoms, 108 k-points, spin-polarised): from 13 s (bands at 12 k-points) to 27 s (bands at 40 k-points) on 16 vCPUs, summing to 55 s.", "PBEsol+U DFPT permittivity and Born charges with their ground state (16 atoms, 32 k-points, further k-points of its own for the field's response, spin-polarised): 46 s on 16 vCPUs (Intel Xeon).", "phonopy, phonon spectrum and thermal properties from given force constants (16 atoms): 4 s on 4 vCPUs (AMD EPYC).", "phonopy, phonon density of states from given force constants (16 atoms): 3 s on 4 vCPUs (AMD EPYC).", "phonopy, phonon dispersion from given force constants (16 atoms): 2 s on 4 vCPUs (AMD EPYC).", "Together these used 7.7 vCPU-hours."]}}